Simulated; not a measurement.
{"formula": "AgPb2Cl5", "space_group": "C2/c", "property": "refractive index and optical absorption", "method": {"name": "r²SCAN+rVV10 by independent particles, moved to HSE06's gap, without excitons, local fields, phonons or spin–orbit coupling", "program": "dft", "known_error": "In our tests on 54 crystals with direct gaps over 1.2 eV, it missed the refractive index measured below the gap by 3% on average, while Abbe numbers were about a quarter too high, and absorption near the edge was often only half the measured."}, "notes": ["If p, d or f levels of Pb form a band edge, spin–orbit coupling mixes them, which can brighten a weak or forbidden transition, though not one that parity forbids, and can shrink the spread between polarisations.", "The onsets share the error of HSE06's gap. In our tests on ten halides of Tl or Pb, HSE06 without spin–orbit coupling missed the measured gap by 0.3 eV on average, either way.", "In our tests on five halides of Tl or Pb, HSE06's gap with the coupling was 0.4 to 1.0 eV narrower than the measured one.", "Coordinates of k are in the reciprocal axes of the conventional cell.", "The remaining notes are on the crystal's structure and ground state.", "r²SCAN+rVV10 puts Cu's and Ag's filled d levels too high, so such a compound's gap is typically 1 to 2 eV too narrow, and can close.", "With spin–orbit coupling a gap in r²SCAN+rVV10 is usually too narrow, so it needn't be nearer the real one than the gap without."], "caution": "Some of these results are doubtful; see the notes after them.", "structure": {"cell": {"a": 15.72, "b": 6.712, "c": 7.651, "beta": 96.13}, "sites": [["Ag", "4c", 0.25, 0.25, 0], ["Pb", "8f", 0.103, 0.2316, 0.5651], ["Cl", "4e", 0, 0.0764, 0.25], ["Cl", "8f", 0.0856, 0.3799, 0.9224], ["Cl", "8f", 0.222, 0.0881, 0.3177]], "relaxed_in": "r²SCAN+rVV10", "starting_structure": "a calculated one from the Open Quantum Materials Database"}, "values": {"refractive_index_at_long_wavelengths": 2.13, "electronic_permittivity": 4.55, "refractive_index_at_589_nm": 2.21, "refractive_index_at_589_nm_by_polarisation": {"along b": 2.17, "at 30° from a": 2.21, "at 24° from c": 2.24}, "birefringence_at_long_wavelengths": 0.054, "birefringence_at_589_nm": 0.064, "abbe_number": 22, "onset_of_direct_absorption_at_1_per_μm_eV": 3.96, "onset_above_band_gap_eV": 0.45, "onset_of_direct_absorption_at_10_per_μm_eV": 4.59, "direct_absorption_at_589_nm_per_μm": 0, "efficiency_of_an_ideal_solar_cell_0.5_μm_thick_by_direct_absorption_percent": 0.3}, "ground_state": {"method": "r²SCAN+rVV10", "program": "dft", "energy_above_hull_meV_per_atom": 6, "magnetic_order": "none"}, "notes_on_the_results": {"notes": ["Every transition is moved up by 0.88 eV, which makes the least direct gap 3.51 eV, as in HSE06. That is also its band gap.", "The transition across r²SCAN+rVV10's least direct gap, at the zone-boundary point k = (1, 0, 0), is forbidden or nearly so: its Kane energy 2|p|²/m is under 0.01 eV. The first transition at that point whose mean Kane energy is 1 eV or more lies 1.97 eV higher.", "Direct absorption that is under 1 per μm, but can still matter in a thick piece, begins at the least direct gap of 3.51 eV.", "Some polarisation reaches 1 per μm at 3.80 eV, and at 4.16 eV all of them do, a spread of 0.36 eV. The first polarisation lies at 14° from c and the last at 39° from a, 71° apart.", "Up to 11 eV, the mean ε₂, smoothed by 0.1 eV, has a peak of 8.6 at 6.7 eV.", "Spin–orbit coupling, which is left out, narrows the least direct gap by 0.59 eV, and may move the onsets by as much. A solar cell's efficiency could be far from this one."]}, "run_times": {"this_property": ["HSE06 single point with band energies (16 atoms, 30 k-points, bands at 4 k-points): 33 s on 16 vCPUs (Intel Xeon).", "r²SCAN+rVV10 single point with independent-particle optics (16 atoms, 48 k-points, 156 bands, k·p interpolation between the k-points): 93 s on 4 vCPUs (Intel Xeon).", "r²SCAN+rVV10 single point with independent-particle optics (16 atoms, 48 k-points, 1 k-point for the optics, 33 empty bands): 56 s on 4 vCPUs (Intel Xeon).", "Together these used 19 vCPU-minutes."]}}